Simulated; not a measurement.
{"formula": "LaPdBi", "space_group": "F-43m", "property": "the elastic constants, and the bulk, shear and Young's moduli", "method": {"name": "small strains, starting from the crystal as relaxed in rev-vdW-DF2", "program": "VASP 6.6.1", "run_in": "rev-vdW-DF2", "as_run": ["VASP strained the relaxed crystal, in rev-vdW-DF2."], "in_general": "The cell is strained slightly along each independent direction, its atoms are relaxed, and the elastic constants are read from the stresses, in the ground state's own method and magnetic order. The moduli are Hill's means for a dense polycrystal at 0 K. They say how a perfect crystal gives at first, and nothing of when it yields or breaks. Our DFT code, VASP or ABINIT gives the forces and stresses, and our own scripts fit the constants to them. Outside our DFT code they also relax the atoms, and they correct VASP's stress for its cutoff."}, "notes": ["VASP strained the relaxed crystal, in rev-vdW-DF2."], "structure": {"cell": {"a": 6.906}, "sites": [["La", "4a", 0, 0, 0], ["Pd", "4c", 0.25, 0.25, 0.25], ["Bi", "4b", 0.5, 0.5, 0.5]], "relaxed_in": "rev-vdW-DF2", "starting_structure": "a calculated one from the Materials Project"}, "values": {"bulk_modulus_in_GPa": 75, "shear_modulus_in_GPa": 33, "Young's_modulus_in_GPa": 87}, "notes_on_the_results": {"notes": ["Elastic constants in GPa (atoms relaxed under strains of about 1%): C₁₁ = 131, C₁₂ = 46.9, C₄₄ = 28.5.", "A polycrystal, by Hill's mean: bulk modulus 74.8 GPa, shear modulus 33.2 GPa, Young's modulus 86.9 GPa, Poisson's ratio 0.31."]}, "run_times": {"this_calculation": ["The learned potential PET-OMat, finite-difference Hessian to precondition DFT's relaxation, 2 runs (3 atoms): 10 to 14 s each on 4 vCPUs (Intel Xeon).", "VASP, rev-vdW-DF2 relaxation in a fixed cell for the elastic constants, 2 runs (3 atoms, 15×15×15 k-mesh, 2 steps): 5.5 to 6.6 min each on 16 vCPUs.", "Together these used 3.3 vCPU-hours."]}}